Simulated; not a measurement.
{"formula": "Rh2TaGe", "space_group": "Cmcm", "property": "optical response and colour of a metal", "method": {"name": "r²SCAN", "program": "dft", "known_error": "In our tests on 21 metals, its reflectance near 633 nm missed the measured one by 4 percentage points in the median, but by 19 to 28 in copper, TiN and AuAl₂, and in an earlier test by 38 in VN."}, "notes": ["The spectrum is that of independent particles, without local fields or spin–orbit coupling. The free electrons' damping isn't calculated, but taken as 0.1 eV. The transitions between bands are smeared by 0.1 eV, and their lifetimes, which would smooth peaks and dips, are left out.", "A reflectance is a flat surface's at normal incidence, and the colour is that of its mirror reflection in daylight. They and ε are means over polarisations. The film is free-standing and has that mean ε, and the sunlight is AM1.5G. The sphere is far smaller than the wavelength, and a value for a range is a mean over photon energy. The dip is the lowest clear local minimum from 390 to 750 nm, and its place is only rough.", "The lowest plasmon is taken as the first energy at which ε₁ rises through zero with an ε₂ under 2, or under 5 if that zero is sharp. The strongest peak of energy loss can lie far higher. Over 8 eV ε₁ often grazes zero, so the plasmon can be many eV wide, and another zero could have counted. Its energy hasn't been tested against measurement."], "values": {"unscreened_plasma_energy_of_free_electrons_eV": 3.72, "least_unscreened_plasma_energy_over_polarisations_eV": 2.34, "polarisation_of_plasmon_and_onset": "along a", "lowest_plasmon_eV": 20.85, "interband_onset_eV": null, "reflectance_percent": {"450 nm": 53, "550 nm": 51, "633 nm": 49, "650 nm": 49}, "permittivity_at_633_nm": {"ε1": 14, "ε2": 21}, "dip_in_reflectance": {"wavelength_nm": 670, "reflectance_percent": 49}, "interband_ε2": {"0.5 eV": 29, "0.75 eV": 25, "1 eV": 23, "1.25 eV": 23, "1.5 eV": 20, "2 eV": 21, "3 eV": 23, "5 eV": 13}, "colour_CIELAB": {"L*": 77, "a*": 0, "b*": -2, "C*": 2}, "sunlight_absorbed_by_an_opaque_piece_percent": 47, "daylight_through_a_10_nm_film_percent": 18, "width_of_hyperbolic_range_eV": 0.0, "absorption_of_a_small_sphere_in_water_um2_per_um3": {"400 to 700 nm": 8.7, "700 to 1350 nm": 4.5}, "mean_interband_ε2_from_800_to_2500_nm": 23}, "structure": {"cell": {"a": 3.402, "b": 10.249, "c": 6.97}, "sites": [["Rh", "8f", 0, 0.1268, 0.0501], ["Ta", "4c", 0, 0.4673, 0.25], ["Ge", "4c", 0, 0.7453, 0.25]], "relaxed_in": "r²SCAN", "starting_structure": "a calculated one from the Alexandria database"}, "ground_state": {"method": "r²SCAN", "program": "dft", "energy_above_hull_meV_per_atom": 69, "magnetic_order": "none"}, "notes_on_the_results": {"notes": ["The free electrons' plasma energy is 3.72 eV (4.6 along a, 2.3 along b and 3.8 along c). The plasmon is given for light polarised along a, where the crystal conducts best. That polarisation's ε₁ first rises through zero at 1.09 eV, but with an ε₂ of 20 that is too damped to count as a plasmon. The lowest zero that is sharp, or has little loss, is the plasmon at 20.85 eV.", "Up to 8 eV, the mean ε₂ of the transitions between bands has a local peak of 24 at 2.8 eV. For light polarised along a, the ε₂ of the transitions between bands is already over 1 at 0.3 eV, the lowest energy that is looked at, so no onset is given. A clear window, in which it stays under 1 just above the plasmon, is looked for only where the plasmon lies under 5 eV.", "At 633 nm, depending on the polarisation, it reflects 45% along a, 51% along b and 52% along c, a contrast of 7 points.", "The absorption of a small sphere of it in water has no strong, clear peak between 0.5 and 5 eV, but rises to 41 μm² per μm³ by 5 eV. The sphere's plasmon needs ε₁ near −3.5 and a small ε₂.", "From 0.38 eV to 1.09 eV, ε₁ is negative for one polarisation and positive for another, and that is the widest of several such stretches. But to count as hyperbolic it has to be larger in size than ε₂ in both, and no such range is 0.05 eV wide. Within that stretch it comes nearest at 0.51 eV, where ε is −48 + 55i along a, 17 + 19i along b and −19 + 41i along c."]}, "run_times": {"this_property": ["r²SCAN single point with independent-particle optics (8 atoms, 540 k-points, 270-point k-mesh for the optics, 131 bands, k·p interpolation between the k-points): 2.0 min on 4 vCPUs (Intel Xeon)."]}}